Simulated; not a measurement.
{"formula": "Ag3(SeO4)F", "space_group": "P-43m", "property": "Bader charges", "method": {"name": "r²SCAN, with Bader's analysis of the density", "program": "our DFT code", "known_error": "In our tests on over 100 crystals, our DFT code's and VASP's mean charges of an element differed by 0.01 e in the median, and by about 0.3 e at most, in perchlorates, where our DFT code's match a calculation with all the electrons."}, "notes": ["A Bader charge is not an oxidation state: in a salt it's usually smaller, and in an alloy it also counts how the atoms share the space.", "Our own script averages the atoms' charges, and gives any maximum of the density on a bond between two like atoms of a non-metal or metalloid to those atoms.", "The remaining notes are on the crystal's structure and ground state.", "r²SCAN puts Cu's and Ag's filled d levels too high, so such a compound's gap is typically 0.8 to 1.5 eV too narrow, and can close."], "structure": {"cell": {"a": 5.101}, "sites": [["Ag", "3c", 0, 0.5, 0.5], ["Se", "1a", 0, 0, 0], ["O", "4e", 0.1874, 0.1874, 0.1874], ["F", "1b", 0.5, 0.5, 0.5]], "relaxed_in": "r²SCAN", "starting_structure": "a calculated one, made by putting other elements into a structure from the Materials Project or the Crystallography Open Database and relaxing it with the learned potential PET-OMat"}, "values": {"mean_charges_e": {"Ag": 0.74, "Se": 2.9, "O": -1.09, "F": -0.76}, "mean_basin_volumes_Å3": {"Ag": 19.3, "Se": 8.4, "O": 13.6, "F": 12.2}}, "ground_state": {"method": "r²SCAN", "program": "our DFT code", "energy_above_hull_meV_per_atom": 18, "magnetic_order": "none"}, "run_times": {"this_property": ["Our DFT code, r²SCAN single point with Bader charges (9 atoms, 250 k-points): 13 s on 4 vCPUs (AMD EPYC)."]}}